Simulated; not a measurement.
{"formula": "ZnGa3ON3", "space_group": "P1", "property": "self-trapping of a carrier as a small polaron", "of": {"carrier": "hole"}, "method": {"name": "r²SCAN supercell at one k-point, searched from several distortions in PBEsol, with the carrier's self-interaction avoided by taking its energy from an orbital of the distorted, neutral cell and its forces from a run with a twentieth of it, and corrected for the cell's size", "program": "VASP 6.6.1, with our DFT code for the permittivities, and pydefect 0.10.1 for the correction", "known_error": "In 34 cases in oxides and halides, of which only three were free holes, it agreed with measurement on whether a carrier traps itself."}, "notes": ["Only a few of the crystal's bonds and sites were distorted, so a trap elsewhere isn't ruled out.", "The remaining notes are on the crystal's structure and ground state.", "The gap of an oxide of Zn, Cd, In or tetravalent Sn in r²SCAN is often half the real one."], "values": {"trapping_energy_eV": 0.0}, "structure": {"cell": {"a": 6.395, "b": 6.395, "c": 10.393, "alpha": 90.03, "beta": 90.05, "gamma": 119.99}, "sites": [["Zn", "1a", 0, 0, 0], ["Zn", "1a", 0.1609, 0.8238, 0.2469], ["Zn", "1a", 0.4902, 0.496, 0.4992], ["Zn", "1a", 0.6615, 0.8387, 0.7503], ["Ga", "1a", 0.1494, 0.3239, 0.7559], ["Ga", "1a", 0.1569, 0.3376, 0.2557], ["Ga", "1a", 0.1579, 0.8303, 0.7543], ["Ga", "1a", 0.4832, 0.9973, 0.0055], ["Ga", "1a", 0.4829, 0.487, 0.0044], ["Ga", "1a", 0.5011, 0.0031, 0.5057], ["Ga", "1a", 0.6481, 0.828, 0.2561], ["Ga", "1a", 0.6577, 0.3231, 0.7541], ["Ga", "1a", 0.6584, 0.3285, 0.2543], ["Ga", "1a", 0.983, 0.4841, 0.5039], ["Ga", "1a", 0.985, 0.0023, 0.5061], ["Ga", "1a", 0.9913, 0.4963, 0.0042], ["O", "1a", 0.1554, 0.8286, 0.4501], ["O", "1a", 0.4846, 0.4846, 0.7016], ["O", "1a", 0.6442, 0.8216, 0.9498], ["O", "1a", 0.9831, 1.0011, 0.1995], ["N", "1a", 0.1498, 0.326, 0.4403], ["N", "1a", 0.1599, 0.338, 0.9402], ["N", "1a", 0.16, 0.8228, 0.9407], ["N", "1a", 0.4841, 0.9993, 0.69], ["N", "1a", 0.4898, 0.4957, 0.1915], ["N", "1a", 0.4992, 0.0016, 0.1899], ["N", "1a", 0.6564, 0.3294, 0.9406], ["N", "1a", 0.6594, 0.3262, 0.4404], ["N", "1a", 0.6602, 0.8367, 0.441], ["N", "1a", 0.9837, 0.4865, 0.19], ["N", "1a", 0.9896, 0.4962, 0.6905], ["N", "1a", 0.9998, 0.9996, 0.6908]], "relaxed_in": "r²SCAN", "starting_structure": "a calculated one from the Open Quantum Materials Database"}, "ground_state": {"method": "r²SCAN", "program": "our DFT code", "energy_above_hull_meV_per_atom": 32, "magnetic_order": "none"}, "notes_on_the_results": {"notes": ["The supercell has 96 atoms, and its images lie 11.1 Å apart. In that cell, at one mean-value k-point, away from Γ, VASP relaxed four starting distortions with PBEsol, in which none bound the hole, and then the likeliest of them with r²SCAN. In r²SCAN, at that k-point, the undistorted cell's highest filled orbital is 64% on N, 18% on Zn and 13% on Ga, counting only what lies within spheres about the atoms.", "No self-trapped hole was found. Held on and around one N (one with 3 Ga and 1 Zn neighbours), it costs 0.12 eV more than a free hole at the valence-band top, and is on the verge of spreading out. So the trapping energy is given as 0. A large polaron, wider than the cell, isn't ruled out.", "A starting distortion around a single atom was calculated for N and O, and for no other element. A lower state may have been missed, since the starting structures covered two of the twelve sites of N and two of the four sites of O. The valence-band top is mixed with Zn's 3d levels, which r²SCAN puts too high. That favours a free hole, so a hole that would trap itself may have been missed."]}, "run_times": {"this_property": ["Our DFT code, r²SCAN single point (32 atoms, 32 k-points): 27 s on 4 vCPUs (Intel Xeon 6975P-C).", "Our DFT code, r²SCAN DFPT Γ-point phonons, permittivity and Born charges with their ground state (32 atoms, 60 k-points, 120-point k-mesh for the density and further k-points of its own for the field's response): 13 min on 16 vCPUs (AMD EPYC).", "pydefect, finite-size charge corrections, 3 runs: 3 s each on 4 vCPUs (AMD EPYC), summing to 9 s."]}}